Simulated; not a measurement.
{"fragment": "SiH3", "formula": "SiH3", "covered_by": "Cl*, 10 in the cell, or 7.3 a nm²", "face": "C54-TiSi₂(111)", "about": "Part of a network of reactions for the thermal atomic layer deposition of TiSi2 on itself. The slab was cut from the crystal at rev-vdW-DF2's lattice (a = 4.805, b = 8.267, c = 8.541 Å), and is 6.9 Å thick, with its lowest 42% of atoms held and Si outermost. In rev-vdW-DF2 it had the lowest surface energy of 26 endings of 9 low-index faces that aren't polar, each in its smallest cell, at chemical potentials midway between those of the film's equilibria with its two neighbouring solids. In rev-vdW-DF2's tests of this slab with Cl, CO and an adatom, a finer k-mesh than the energies' moved an energy of adsorption by up to 0.01 eV (1.1%), a wider cell (where the site was the same) by 0.006 eV (0.5%), and more held layers by 0.04 eV (3.5%), where the percentages are of those energies' mean size. The film is taken to be this form of the crystal, though it may grow in another, or be amorphous.", "method": "Plane-wave PAW DFT in our DFT code. rev-vdW-DF2 made the structures and vibrations, from starts that learned potentials proposed, and r²SCAN+rVV10, optB88-vdW and RPBE are single points on those structures. optB88-vdW is close kin to rev-vdW-DF2, so their agreement shows little. RPBE has no dispersion, so it binds large fragments too weakly, to the slab and to each other. A star marks what is adsorbed. Energies are electronic, with no zero-point energy unless they say so. PET-MAD ran with D3 dispersion. The slab is Ti24Si48, with its lowest 30 atoms held, in a cell of 1.36 nm² by 22.5 Å, with a dipole correction. Its k-mesh is 2×2 shifted for structures and 3×3 for energies, which are extrapolated from a Gaussian smearing of 0.2 eV. Each energy had a search for lower electronic states. rev-vdW-DF2's also tested for a magnet, and the other methods have spin only where it found one. In a bond or a structure the slab's atoms are marked (s) and the layer's (l), and z is from the slab's highest atom under the layer alone. Atoms count as bonded within 1.22 times the sum of their covalent radii plus 0.1 Å, and hollows of different stacking aren't told apart. Wavenumbers are with the slab held still, so by the reduced mass the stretch of a bond to one of its atoms is too low, by up to about half where that atom is much the lighter. The layer is held still too, so the stretch of a heavy atom's bond to one of its light atoms can be several times too low. The layer's copies are spectators, and whatever the equation names is added to them. Every structure has that same count, which stay whole on the slab but are arranged anew, and its energy is taken against the layer alone, as its own search arranged it, which needn't be the lowest way. What is added can squeeze the spectators into the rest of a small cell, which can cost more than on a wide face at this coverage. Only a metal atom that is added, bare or in a complex, may bond to spectators, and not if one of its ligands is their like. Any other bond to one counts as another species, and so as another step. Whether such a layer would form, or last at a process's temperature, isn't tested here.", "the_layer_alone_in_rev-vdW-DF2": {"copies_by_their_bonds": {"Cl to 1 Si and 1 Ti": 5, "Cl to 1 Si": 4, "Cl to 1 Si and 2 Ti": 1}, "it_rebuilds_the_face": "It moves atoms of the slab by up to about 1.2 Å."}, "known_errors": ["Against 9 binding energies of H, O and small molecules on Ru, Rh and Ir, derived from measurements, the mean absolute error was 0.33 eV (29% of the mean size) in rev-vdW-DF2, 0.49 (43%) in r²SCAN+rVV10, 0.33 (29%) in optB88-vdW and 0.29 (25%) in RPBE. In rev-vdW-DF2, all of them were too strong. RPBE's error is mostly that of NH₃ and two alkanes, which it binds too weakly or not at all. In rev-vdW-DF2, 7 differences between them of over 0.2 eV (0.61 on average) were 25% off, and 100% had the right sign. So rev-vdW-DF2 missed our pass mark (0.2 eV and 25%, with differences under 50% off and 85% right in sign). Trends between faces are barely tested. No measured case had a halogen, a precursor or a large ligand, or was on Mo or a compound.", "That check is of clean faces. Among spectators only two values were checked, water's binding among O on Ru and CO's barrier to burning among O on Rh (with 0.44 of a layer, against the measured 0.5), and the mean absolute error was 0.18 eV (20% of the mean size) in rev-vdW-DF2, 0.33 (37%) in r²SCAN+rVV10, 0.18 (21%) in optB88-vdW and 0.27 (30%) in RPBE. These are too few for a pass.", "A lower arrangement may exist. A fragment that is no step's reactant has seldom had such a start.", "Of 161 random states and tops on covered faces, a search twice as long from another seed found one lower by over 0.1 eV for 29 (18%), by 1.12 eV at most, and only a higher one for 25. It found one for 1 of the 2 that had none.", "In 14 random cases with no spin in the narrower cells, VASP's r²SCAN+rVV10 gave the saddles' heights over their two ends within 0.008 eV of this program's on average (1.0% of their mean size), and 0.04 eV at worst."], "search": "The learned potential PET-MAD relaxed 68 starts, and then 32 changes to the lowest. Some were set aside, as a spectator rose out of contact with the slab (14 starts); one of the slab's atoms left its site (4 starts); it broke up (2 starts); it bonded to a spectator (1 start). Another learned potential relaxed the lowest again. DFT relaxed 5 of the proposed structures.", "reaction": "SiH4(g) → SiH3* + 0.5 H2(g)", "its_energy_eV": {"covered": {"rev-vdW-DF2": -0.43, "r²SCAN+rVV10": -0.46, "optB88-vdW": -0.46, "RPBE": -0.05, "range": "0.41 eV, 117% of their mean size (0.03 eV without RPBE)", "signs": "agree"}, "clean": {"rev-vdW-DF2": -0.4, "r²SCAN+rVV10": -0.43, "optB88-vdW": -0.35, "RPBE": 0.02}}, "rise_from_the_clean_face_eV": {"rev-vdW-DF2": -0.03, "r²SCAN+rVV10": -0.03, "optB88-vdW": -0.12, "RPBE": -0.07, "range": "0.09 eV, of values near zero (0.09 eV without RPBE)", "signs": "too near zero to tell"}, "in_rev-vdW-DF2": {"bonded": "Si to 1 Si", "bonded_on_the_clean_face": "Si to 1 Si and 1 Ti; H to 1 Ti", "bonds_to_the_slab_Å": {"Si1–Si(s)": [2.36]}, "own_bonds_Å": {"Si1–H2": 1.49, "Si1–H3": 1.49, "Si1–H4": 1.49}, "bader_charge_e": 0.18, "bader_charges_e": {"Si1": 2.08, "H2": -0.63, "H3": -0.64, "H4": -0.63}, "work_function_eV": {"the_layer_alone": 5.27, "with_it": 5.14}, "wavenumbers_cm-1": "43 85 128 272 467 500 819 895 912 2142 2159 2167", "to_the_nearest_spectators_Å": ["Si1–Cl(l) 3.55", "H2–Cl(l) 3.58", "Si1–Cl(l) 3.88"], "structure_Å": "Si1 0.00 0.00 2.46; H2 0.86 1.18 2.80; H3 -1.35 0.15 3.07; H4 0.63 -1.26 2.96; Si(s) -0.09 -0.16 0.10; Cl(l) 3.10 -0.73 0.88; Cl(l) 1.56 4.53 1.77; Cl(l) -3.50 0.83 1.01"}, "doubts": ["Some of these results are doubtful; see the notes after them."], "notes_on_the_results": {"doubts": ["SiH3*, with the layer, moves an atom of the slab by about 1.42 Å, so it doesn't simply lie on the face as that was cut.", "In rev-vdW-DF2 2 of 5 starts of SiH3* didn't stay as they were. The lowest of those moved an atom of the surface by 1.9 Å, 0.04 eV below the given state, which may be short-lived."]}, "run_times": ["a search for a fragment's layers with the learned potential PET-MAD (96 atoms): 2,036 s on 16 vCPUs (AMD EPYC).", "anneals by molecular dynamics, and relaxations with a learned potential, and not DFT (82 atoms): 142 s on one shared H100.", "relaxations with a learned potential, and not DFT, 2 runs (82 to 86 atoms): 2 s each on one shared H100.", "rev-vdW-DF2 relaxation of a slab in our DFT code, 10 runs (82 to 86 atoms): 51 to 121 s each on 16 vCPUs (AMD EPYC, Intel Xeon).", "rev-vdW-DF2 single point on a slab in our DFT code, with a search for lower electronic states, 5 runs (82 to 86 atoms): 32 to 334 s each on 16 vCPUs (AMD EPYC, Intel Xeon).", "a search for a fragment's poses with the learned potential PET-MAD (76 atoms): 189 s on 16 vCPUs (AMD EPYC).", "a search for a fragment's poses among spectators with the learned potential PET-MAD (86 atoms): 292 s on 16 vCPUs (AMD EPYC).", "r²SCAN+rVV10 single point on a slab in our DFT code, with a search for lower electronic states, 3 runs (82 to 86 atoms): 85 to 152 s each on 16 vCPUs (AMD EPYC, Intel Xeon).", "optB88-vdW single point on a slab in our DFT code, with a search for lower electronic states, 3 runs (82 to 86 atoms): 34 to 58 s each on 16 vCPUs (AMD EPYC, Intel Xeon).", "RPBE single point on a slab in our DFT code, with a search for lower electronic states, 3 runs (82 to 86 atoms): 32 to 77 s each on 16 vCPUs (AMD EPYC, Intel Xeon).", "rev-vdW-DF2 force constants of an adsorbate by finite differences in our DFT code (86 atoms): 284 s on 16 vCPUs (AMD EPYC)."]}